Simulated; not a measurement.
{"material": "amorphous Si₆₁Ca₃₉ oxide", "family": "silicate glasses and oxynitrides", "design": {"base": "Si", "second": "Ca", "second_percent": 39, "third": null, "third_percent": 0, "fourth": null, "fourth_percent": 0, "nitrogen": 0}, "nominal_atomic_percent": {"Ca": 14.94, "O": 61.69, "Si": 23.37}, "method": "One cell of this glass, which learned potentials quenched from the melt and DFT then relaxed. One cell's values scatter about the glass's. Springs kept the hot anions from pairing. So fast a quench leaves more disorder than a real glass has, and the composition may really crystallise or unmix. VASP then calculated the cells in r²SCAN+rVV10 at one k-point, without spin. A cell counts as relaxed if no force is over 0.15 eV/Å. A learned potential proposes how the ions follow a strain or a field, and directions in which it slides are pinned. That can leave one cell's modulus a fifth too high. The moduli are Voigt's averages, an upper bound. Neighbours are counted within 1.32 times the cation's usual distance to its three nearest anions, and their means are over the cations. The mean bond length averages each kind of bond's median. The formation energy is from the elements' crystals and molecules, whose runs had their own cutoff and k-meshes, with no correction. The electrons' responses are plain r²SCAN's. The spectrum is of independent electrons on a finer mesh, with the empty bands raised by HSE06's shift. Tauc's line is fitted where α is 30,000 to 200,000 per cm, and no gap is given where it ends well below the cells' lowest transitions. The index is at 633 nm, from ε∞ in a finite field, with that spectrum's dispersion.", "check_against_measurements": {"summary": "Against measurements on dense films and bulk glasses of oxides and oxynitrides, this method's mean error, and its root-mean-square error in a change, were: density 1% low and 5% (45 cases); Young's modulus 18% low and 21% (29 cases); index 1% high and 3% (34 cases); dielectric constant κ 3% low and 37% (76 cases); Tauc gap 13% low and 23% (31 cases, and 1 with no value). Over amorphous materials of all sorts, they were 1% high and 2% for 50 bond lengths, and 1% high and 13% for 53 coordination numbers. No formation energy or thermal conductivity was compared.", "properties": {"density": {"bar": "met", "least_change_taken_as_resolved": "12%"}, "Young's modulus": {"bar": "missed, with an error in a change of 21% (23% among films), against a bar of 11% and 64% for predicting no change", "least_change_taken_as_resolved": "26%"}, "refractive index": {"bar": "missed, with an error in a change of 4.1% among films, against a bar of 3.5% and 19% for predicting no change", "least_change_taken_as_resolved": "7%"}, "dielectric constant κ": {"bar": "missed, with an error in a change of 37% (45% among films), against a bar of 15% and 90% for predicting no change", "least_change_taken_as_resolved": "57%"}, "Tauc gap": {"bar": "missed, with an error in a change of 23%, against a bar of 9% and 39% for predicting no change", "least_change_taken_as_resolved": "26%"}, "mean bond length": {"bar": "missed, with an error in a change of 2.7% among films, against a bar of 2% and 22% for predicting no change", "least_change_taken_as_resolved": "4%"}, "mean coordination number": {"bar": "missed, with an error in a change of 13% (15% among films), against a bar of 10% and 69% for predicting no change", "least_change_taken_as_resolved": "17%"}}}, "atoms_in_the_cell": {"Ca": 15, "O": 61, "Si": 23}, "density_g_per_cm3": 2.721, "youngs_modulus_gpa": 73.855, "mean_coordination": 4.921, "mean_bond_length_angstrom": 2.018, "formation_energy_ev_per_atom": -3.151, "bulk_modulus_gpa": 60.74, "shear_modulus_gpa": 28.464, "failures": [], "structure_from_the_learned_potential": {"cubic_cell_side_angstrom": 11.09, "positions_angstrom": {"Ca": [[5.728, 7.927, 3.634], [3.161, 2.414, 3.465], [6.217, 6.357, 8.884], [10.297, 10.987, 9.196], [6.94, 8.524, 0.217], [10.759, 2.659, 5.341], [10.305, 3.059, 8.421], [9.322, 10.278, 1.796], [4.487, 3.319, 0.079], [3.309, 10.925, 6.174], [8.914, 7.332, 6.904], [10.393, 2.555, 1.706], [3.463, 8.079, 0.764], [6.633, 10.688, 7.406], [1.708, 5.598, 8.896]], "O": [[9.92, 1.106, 7.15], [0.498, 7.573, 7.213], [0.162, 6.179, 5.09], [1.114, 10.193, 7.86], [8.13, 0.041, 5.365], [6.993, 2.294, 10.923], [7.172, 2.299, 4.545], [6.189, 4.687, 10.382], [0.834, 6.282, 2.569], [4.913, 3.359, 4.938], [10.809, 3.998, 3.537], [7.479, 5.651, 7.252], [9.785, 6.777, 0.143], [9.188, 3.759, 6.489], [1.174, 8.626, 4.847], [2.516, 8.156, 8.882], [3.756, 9.896, 10.325], [3.384, 4.303, 6.741], [7.745, 7.593, 4.879], [7.774, 8.179, 2.303], [9.074, 1.1, 3.106], [5.277, 9.312, 1.803], [4.595, 9.944, 7.955], [4.818, 3.806, 2.217], [5.342, 0.975, 6.061], [10.743, 10.745, 5.219], [8.092, 3.598, 8.847], [6.539, 3.183, 6.933], [3.205, 4.879, 4.037], [3.148, 1.411, 10.484], [4.597, 7.432, 7.741], [0.111, 4.608, 0.715], [9.155, 9.311, 10.95], [7.72, 0.296, 9.256], [1.856, 6.577, 0.061], [5.074, 7.928, 10.08], [4.364, 6.568, 2.276], [8.287, 7.562, 9.237], [2.367, 10.512, 1.177], [0.925, 3.801, 7.235], [2.646, 6.857, 6.065], [2.728, 1.93, 7.925], [4.447, 8.716, 5.332], [4.67, 0.683, 1.18], [7.071, 10.879, 0.717], [2.089, 2.273, 5.43], [0.49, 10.208, 2.795], [4.989, 6.086, 5.524], [9.377, 6.213, 3.263], [9.106, 9.647, 7.202], [9.819, 8.765, 3.742], [1.294, 1.606, 2.271], [2.583, 4.582, 1.589], [2.853, 0.091, 3.762], [2.598, 3.761, 9.79], [9.335, 1.021, 0.168], [8.79, 4.254, 0.116], [0.633, 1.782, 9.655], [10.577, 5.162, 9.31], [10.978, 8.438, 9.451], [6.539, 0.132, 3.217]], "Si": [[5.984, 2.373, 5.661], [3.482, 0.048, 0.171], [3.881, 5.062, 2.511], [9.505, 10.904, 6.3], [2.275, 3.058, 6.812], [9.558, 7.992, 10.147], [1.361, 5.579, 1.187], [10.053, 5.238, 10.802], [4.135, 4.713, 5.366], [0.038, 9.564, 4.207], [10.837, 5.586, 3.593], [7.774, 0.913, 4.009], [1.146, 7.273, 5.737], [8.625, 7.625, 3.553], [4.143, 8.759, 8.956], [4.201, 7.409, 6.181], [7.816, 0.859, 10.732], [1.796, 0.113, 2.57], [5.834, 10.807, 1.819], [7.847, 4.106, 7.249], [7.476, 3.755, 10.342], [2.147, 2.243, 9.456], [1.064, 8.706, 8.34]]}}, "structure_relaxed_by_dft": {"cubic_cell_side_angstrom": 11.07, "positions_angstrom": {"Ca": [[5.706, 7.928, 3.622], [3.178, 2.391, 3.459], [6.217, 6.349, 8.87], [10.269, 10.966, 9.192], [6.928, 8.519, 0.21], [10.757, 2.658, 5.342], [10.283, 3.058, 8.412], [9.305, 10.24, 1.796], [4.467, 3.317, 0.084], [3.297, 10.897, 6.16], [8.891, 7.31, 6.884], [10.384, 2.535, 1.692], [3.443, 8.067, 0.75], [6.621, 10.696, 7.387], [1.689, 5.59, 8.857]], "O": [[9.904, 1.109, 7.157], [0.499, 7.556, 7.21], [0.161, 6.159, 5.083], [1.12, 10.184, 7.831], [8.13, 0.044, 5.367], [6.963, 2.289, 10.899], [7.167, 2.298, 4.526], [6.158, 4.685, 10.364], [0.831, 6.262, 2.559], [4.91, 3.36, 4.922], [10.784, 3.98, 3.529], [7.447, 5.639, 7.224], [9.766, 6.777, 0.156], [9.184, 3.756, 6.484], [1.187, 8.61, 4.849], [2.519, 8.152, 8.875], [3.776, 9.895, 10.293], [3.394, 4.289, 6.742], [7.714, 7.594, 4.876], [7.777, 8.206, 2.299], [9.063, 1.081, 3.087], [5.259, 9.294, 1.789], [4.603, 9.926, 7.929], [4.82, 3.803, 2.218], [5.324, 0.967, 6.022], [10.745, 10.744, 5.217], [8.074, 3.603, 8.836], [6.536, 3.151, 6.925], [3.184, 4.869, 4.03], [3.139, 1.416, 10.475], [4.591, 7.416, 7.73], [0.106, 4.591, 0.71], [9.134, 9.315, 10.912], [7.687, 0.277, 9.243], [1.842, 6.565, 0.042], [5.067, 7.91, 10.068], [4.337, 6.571, 2.273], [8.273, 7.538, 9.218], [2.364, 10.472, 1.162], [0.927, 3.788, 7.223], [2.642, 6.822, 6.069], [2.728, 1.92, 7.922], [4.419, 8.704, 5.317], [4.653, 0.696, 1.198], [7.056, 10.866, 0.729], [2.101, 2.264, 5.419], [0.488, 10.185, 2.786], [4.985, 6.08, 5.503], [9.352, 6.209, 3.258], [9.115, 9.616, 7.194], [9.806, 8.75, 3.771], [1.313, 1.601, 2.248], [2.588, 4.571, 1.57], [2.852, 0.073, 3.751], [2.578, 3.764, 9.778], [9.314, 1.032, 0.159], [8.758, 4.255, 0.124], [0.621, 1.779, 9.645], [10.542, 5.162, 9.292], [10.97, 8.428, 9.444], [6.522, 0.117, 3.232]], "Si": [[5.975, 2.367, 5.639], [3.483, 0.051, 0.172], [3.875, 5.057, 2.509], [9.505, 10.885, 6.3], [2.285, 3.047, 6.804], [9.544, 7.984, 10.129], [1.36, 5.562, 1.174], [10.025, 5.235, 10.791], [4.125, 4.707, 5.355], [0.05, 9.553, 4.209], [10.809, 5.57, 3.583], [7.768, 0.905, 4.001], [1.145, 7.25, 5.734], [8.607, 7.624, 3.555], [4.147, 8.747, 8.939], [4.193, 7.391, 6.171], [7.791, 0.856, 10.715], [1.797, 0.102, 2.555], [5.819, 10.791, 1.828], [7.831, 4.096, 7.233], [7.448, 3.752, 10.33], [2.137, 2.242, 9.448], [1.069, 8.698, 8.328]]}}, "run_times": ["melt and quench on the learned potential PET-MAD-S 1.6 (with VASP's single points, to correct its pressure), 6 runs (99 to 102 atoms): 5,402 to 8,675 s each on 4 vCPUs (AMD EPYC).", "r²SCAN+rVV10 relaxation in VASP, 6 runs (99 to 102 atoms): 236 to 1,159 s each on 16 vCPUs (AMD EPYC, Intel Xeon).", "r²SCAN response to a field in VASP, 4 runs (99 to 102 atoms): 1,653 to 2,050 s each on 16 vCPUs (AMD EPYC).", "r²SCAN+rVV10 force constants in VASP, 4 runs (99 to 102 atoms): 532 to 876 s each on 16 vCPUs (AMD EPYC).", "r²SCAN+rVV10 elastic constants in VASP, 5 runs (99 to 102 atoms): 711 to 1,221 s each on 16 vCPUs (AMD EPYC, Intel Xeon).", "HSE06 levels in VASP, 4 runs (99 to 102 atoms): 136 to 216 s each on 16 vCPUs (AMD EPYC, Intel Xeon).", "r²SCAN optical spectrum in VASP, 4 runs (99 to 102 atoms): 484 to 942 s each on 16 vCPUs (AMD EPYC, Intel Xeon).", "r²SCAN+rVV10 elastic constants in VASP, with no result: 933 s on 16 vCPUs (AMD EPYC)."]}